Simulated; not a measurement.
{"series": "A molecule breaks one of a surface atom's bonds (the proton's relay: NH₃; the surface: Si(111), with one H on each top Si atom; the site: 1; the bond: to H; the atom's end groups: H; the atom's bonds to the solid: 3)", "what_changes": "the etchant", "about": "These values are gathered from the members' own records, and the series may have further members that aren't given here. A pair of members is compared in the methods that have both. The methods disagree on it if two put it in opposite orders, each by more than any stated margin, and it's otherwise too close to tell if one is within that margin. Signs are counted likewise. A percentage is null where the mean size is within the margin. Agreement between methods doesn't show that they're right.", "quantities": [{"quantity": "the adsorption energy, in eV", "methods_and_checks": ["Plane-wave PAW DFT on slabs in the DFT code, with no zero-point terms. A learned potential proposed the structures, r²SCAN+rVV10 converged them, and any other method is a single point on those. Where 17 saddles from the same search were set against experiments, mostly for small molecules on silicon and metals, r²SCAN+rVV10's energy from the gas was off by 0.38 eV on average (70% of their mean size), and too low in 16. Against seven measured activation energies of eliminations from silanes, halodisilanes and germanes in the gas, r²SCAN+rVV10 with zero-point terms was off by 0.18 eV on average (8%), and missed our mark on the changes between like reactions (0.28 eV off, or about 100% of their mean size). On those molecules ωB97M-V (7%) and CCSD(T) (5%) met our marks. The highest step of one atom's removal didn't predict the measured activation energies of eight whole etches of Si and SiO₂, and missed our mark. Three of those, all by halogens or their atoms, had a stage for which no path to a stable product was found, and the other five were off by 0.8 eV on average (about 80%). RPBE has no dispersion term, so can put a state that dispersion binds, as it does a large adsorbed molecule, far too high. The methods' agreement is therefore also counted without it. A value “on a cluster” is a hybrid's on the slab, corrected to the named method on a cluster that is cut from it, and so isn't independent of that hybrid's."], "members": [{"member": "HF", "r²SCAN+rVV10": -0.86, "CCSD(T) on a cluster": -0.74, "HSE06-D3(BJ)": -0.82, "rev-vdW-DF2": -0.82, "RPBE": -0.36, "ωB97M-V": -0.79}, {"member": "H₂O", "note": "Its own record lists a doubt.", "r²SCAN+rVV10": -0.55, "CCSD(T) on a cluster": -0.52, "HSE06-D3(BJ)": -0.53, "rev-vdW-DF2": -0.51, "RPBE": -0.02, "ωB97M-V": -0.54}], "agreement": {"margin": 0.03, "all methods but CCSD(T) on a cluster and RPBE": {"on_each_member's_sign": {"agree": 2, "disagree": 0}, "on_each_pair's_order": {"agree": 1, "disagree": 0}}, "all methods": {"on_each_member's_sign": {"agree": 1, "disagree": 0, "too_close_to_tell": 1}, "on_each_pair's_order": {"agree": 1, "disagree": 0}}, "HSE06-D3(BJ) against r²SCAN+rVV10": {"on_each_member's_sign": {"agree": 2, "disagree": 0}, "on_each_pair's_order": {"agree": 1, "disagree": 0}, "mean_difference": 0.03, "mean_absolute_difference_as_percent_of_the_mean_size": 4.3, "mean_absolute_difference_in_changes_between_members_as_percent_of_their_mean_size": 6.5}, "rev-vdW-DF2 against r²SCAN+rVV10": {"on_each_member's_sign": {"agree": 2, "disagree": 0}, "on_each_pair's_order": {"agree": 1, "disagree": 0}, "mean_difference": 0.04, "mean_absolute_difference_as_percent_of_the_mean_size": 5.7, "mean_absolute_difference_in_changes_between_members_as_percent_of_their_mean_size": 0.0}, "ωB97M-V against r²SCAN+rVV10": {"on_each_member's_sign": {"agree": 2, "disagree": 0}, "on_each_pair's_order": {"agree": 1, "disagree": 0}, "mean_difference": 0.04, "mean_absolute_difference_as_percent_of_the_mean_size": 5.7, "mean_absolute_difference_in_changes_between_members_as_percent_of_their_mean_size": 19.4}, "CCSD(T) on a cluster against r²SCAN+rVV10": {"on_each_member's_sign": {"agree": 2, "disagree": 0}, "on_each_pair's_order": {"agree": 1, "disagree": 0}, "mean_difference": 0.075, "mean_absolute_difference_as_percent_of_the_mean_size": 10.6, "mean_absolute_difference_in_changes_between_members_as_percent_of_their_mean_size": 29.0}, "RPBE against r²SCAN+rVV10": {"on_each_member's_sign": {"agree": 1, "disagree": 0, "too_close_to_tell": 1}, "on_each_pair's_order": {"agree": 1, "disagree": 0}, "mean_difference": 0.515, "mean_absolute_difference_as_percent_of_the_mean_size": 73.0, "mean_absolute_difference_in_changes_between_members_as_percent_of_their_mean_size": 9.7}}}, {"quantity": "the reaction energy, in eV", "methods_and_checks": ["Plane-wave PAW DFT on slabs in the DFT code, with no zero-point terms. A learned potential proposed the structures, r²SCAN+rVV10 converged them, and any other method is a single point on those. Where 17 saddles from the same search were set against experiments, mostly for small molecules on silicon and metals, r²SCAN+rVV10's energy from the gas was off by 0.38 eV on average (70% of their mean size), and too low in 16. Against seven measured activation energies of eliminations from silanes, halodisilanes and germanes in the gas, r²SCAN+rVV10 with zero-point terms was off by 0.18 eV on average (8%), and missed our mark on the changes between like reactions (0.28 eV off, or about 100% of their mean size). On those molecules ωB97M-V (7%) and CCSD(T) (5%) met our marks. The highest step of one atom's removal didn't predict the measured activation energies of eight whole etches of Si and SiO₂, and missed our mark. Three of those, all by halogens or their atoms, had a stage for which no path to a stable product was found, and the other five were off by 0.8 eV on average (about 80%). RPBE has no dispersion term, so can put a state that dispersion binds, as it does a large adsorbed molecule, far too high. The methods' agreement is therefore also counted without it. A value “on a cluster” is a hybrid's on the slab, corrected to the named method on a cluster that is cut from it, and so isn't independent of that hybrid's."], "members": [{"member": "HF", "r²SCAN+rVV10": -1.02, "CCSD(T) on a cluster": -0.91, "HSE06-D3(BJ)": -0.84, "rev-vdW-DF2": -0.98, "RPBE": -0.85, "ωB97M-V": -0.94}, {"member": "H₂O", "note": "Its own record lists a doubt.", "r²SCAN+rVV10": -0.61, "CCSD(T) on a cluster": -0.53, "HSE06-D3(BJ)": -0.47, "rev-vdW-DF2": -0.59, "RPBE": -0.38, "ωB97M-V": -0.54}], "agreement": {"margin": 0.03, "all methods but CCSD(T) on a cluster and RPBE": {"on_each_member's_sign": {"agree": 2, "disagree": 0}, "on_each_pair's_order": {"agree": 1, "disagree": 0}}, "all methods": {"on_each_member's_sign": {"agree": 2, "disagree": 0}, "on_each_pair's_order": {"agree": 1, "disagree": 0}}, "HSE06-D3(BJ) against r²SCAN+rVV10": {"on_each_member's_sign": {"agree": 2, "disagree": 0}, "on_each_pair's_order": {"agree": 1, "disagree": 0}, "mean_difference": 0.16, "mean_absolute_difference_as_percent_of_the_mean_size": 19.6, "mean_absolute_difference_in_changes_between_members_as_percent_of_their_mean_size": 9.8}, "rev-vdW-DF2 against r²SCAN+rVV10": {"on_each_member's_sign": {"agree": 2, "disagree": 0}, "on_each_pair's_order": {"agree": 1, "disagree": 0}, "mean_difference": 0.03, "mean_absolute_difference_as_percent_of_the_mean_size": 3.7, "mean_absolute_difference_in_changes_between_members_as_percent_of_their_mean_size": 4.9}, "ωB97M-V against r²SCAN+rVV10": {"on_each_member's_sign": {"agree": 2, "disagree": 0}, "on_each_pair's_order": {"agree": 1, "disagree": 0}, "mean_difference": 0.075, "mean_absolute_difference_as_percent_of_the_mean_size": 9.2, "mean_absolute_difference_in_changes_between_members_as_percent_of_their_mean_size": 2.4}, "CCSD(T) on a cluster against r²SCAN+rVV10": {"on_each_member's_sign": {"agree": 2, "disagree": 0}, "on_each_pair's_order": {"agree": 1, "disagree": 0}, "mean_difference": 0.095, "mean_absolute_difference_as_percent_of_the_mean_size": 11.7, "mean_absolute_difference_in_changes_between_members_as_percent_of_their_mean_size": 7.3}, "RPBE against r²SCAN+rVV10": {"on_each_member's_sign": {"agree": 2, "disagree": 0}, "on_each_pair's_order": {"agree": 1, "disagree": 0}, "mean_difference": 0.2, "mean_absolute_difference_as_percent_of_the_mean_size": 24.5, "mean_absolute_difference_in_changes_between_members_as_percent_of_their_mean_size": 14.6}}}]}